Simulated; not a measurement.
{"formula": "Ca3UO6", "space_group": "R-3", "property": "spin–orbit splittings at the band edges", "method": {"name": "r²SCAN with spin–orbit coupling", "program": "dft", "known_error": "In our tests on 11 semiconductors with no atom heavier than tellurium, r²SCAN's split-off energies were typically 5% under the measured ones (in Carrier and Wei, arXiv:cond-mat/0403409), while its gaps are usually too narrow, and its spin splittings have had only one test against measurement (Sakano et al., arXiv:1205.3005)."}, "notes": ["The bands, and so the gap, were made self-consistent with spin–orbit coupling, with no atom moved.", "The crystal has an inversion, which with time reversal keeps every level twofold, so no band's spins are split.", "The remaining notes are on the crystal's structure and ground state.", "Where empty 5f levels set the gap, that in r²SCAN can be far narrower than a hybrid functional's, and we haven't tested it against measurement.", "With spin–orbit coupling a gap in r²SCAN is usually too narrow, so it needn't be nearer the real one than the gap without."], "values": {"r²SCAN_gap_without_the_coupling_eV": 2.51, "r²SCAN_gap_with_the_coupling_eV": 2.16, "valence_top_at": "Γ", "conduction_bottom_at": "Γ", "valence_spin_splitting_meV": 0, "valence_spin_splitting_coefficient_α_eV_Å": 0, "conduction_spin_splitting_meV": 0, "conduction_spin_splitting_coefficient_α_eV_Å": 0}, "structure": {"cell": {"a": 9.623, "c": 11.394}, "sites": [["Ca", "18f", 0.0385, 0.2673, 0.2109], ["U", "3a", 0, 0, 0], ["U", "3b", 0, 0, 0.5], ["O", "18f", 0.0261, 0.181, 0.8862], ["O", "18f", 0.0296, 0.1994, 0.4057]], "relaxed_in": "r²SCAN", "starting_structure": "a calculated one from the Materials Project"}, "ground_state": {"method": "r²SCAN", "program": "dft", "energy_above_hull_meV_per_atom": 0, "magnetic_order": "none"}, "notes_on_the_results": {"notes": ["Without the coupling, the valence edge at Γ has three levels within 3.3 meV. With it, the second pair of levels there lies 93 meV lower than the first, and the third 425 meV lower. The closest fit to one threefold level has a split-off energy of 378 meV. That doesn't count as a value, since the fit misses one of the levels by 46 meV.", "Without the coupling, the conduction edge isn't a threefold level that lies clear of the other bands, so it gets no split-off energy."]}, "run_times": {"this_property": ["r²SCAN+SOC single point with band energies (20 atoms, 32 k-points, with a search for the band edges over many further k-points): 1.9 min on 16 vCPUs (AMD EPYC)."]}}